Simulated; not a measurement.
{"formula": "Ba2Ti3Nb4O18", "space_group": "P2_1/c", "property": "orbital make-up of the electronic states", "method": {"name": "r²SCAN, with Löwdin's projections of the states", "program": "our DFT code", "known_error": "In our tests on 61 crystals, our DFT code and VASP agreed within 0.05 eV on a centre and 1 point on a share nine times in ten, but another choice of orbitals often changes a share by 10 to 60% of itself, and typically moves a centre by 0.1 eV, or by 0.3 for an early metal's d and 0.7 for a metal's p."}, "notes": ["Our DFT code projects the states on free atoms' orbitals, made orthogonal by Löwdin's method, and our own script averages over energy, so counts and shares are approximate.", "A shell's centre is the mean energy of the middle 80% of its filled states, over all its element's atoms, and its marks are the means around their 10% and 90% points. Its count includes its share of the bonds, so a formally empty shell has one too.", "What a shell has below the lowest energy that is counted, as in the 2s bands of N, O and F, is left out, so its count can be short.", "Energies are from the valence-band top, and states are counted down to −12 eV, or −17 for Ba 5p. A shell may have gaps between its marks, so its centre is a mean and needn't be a level. Weight in a distant band can pull a mark far out, and the centre too.", "The shares of the highest filled and the lowest empty state are means over any states that are degenerate with them. Those within 0.3 eV can differ, since a flatter band nearby can outweigh that state.", "The rest of the states lies in shells that aren't named, such as most elements' outer s, or in no orbital, as between the atoms. Most metals' empty p shells aren't projected on, so their neighbours' counts and shares take in part of that weight.", "The empty d shell of Ba is projected on for the shares, and not for the counts.", "The d shell of Ba is wide enough to take in part of the neighbours' states, so its weight in the filled states can be too high.", "These states are calculated without spin–orbit coupling, which would split Ba 5p.", "The remaining notes are on the crystal's structure and ground state.", "In a wide-gap oxide of Ti, V, Nb, Ta, Mo or W, the gap in r²SCAN is typically 0 to 15% below the measured edge of absorption, by our tests."], "values": {"filled_shells": {"Ba 5p": {"electrons_per_atom": 5.9, "centre_eV": -10.14, "lower_mark_eV": -10.2, "upper_mark_eV": -9.5}, "Ti 3d": {"electrons_per_atom": 1.9, "centre_eV": -2.82, "lower_mark_eV": -4.2, "upper_mark_eV": -1.1}, "Nb 4d": {"electrons_per_atom": 2.5, "centre_eV": -3.43, "lower_mark_eV": -4.5, "upper_mark_eV": -1.5}, "O 2p": {"electrons_per_atom": 4.9, "centre_eV": -2.01, "lower_mark_eV": -4.1, "upper_mark_eV": -0.4}}, "shares_within_0.3_eV_of_the_valence_band_top_percent": {"O 2p": 95, "Ti 3d": 1, "Nb 4d": 1, "Ba 5d": 1, "the rest": 2}, "shares_within_0.3_eV_of_the_conduction_band_bottom_percent": {"Ti 3d": 60, "Nb 4d": 30, "O 2p": 8, "Ba 5d": 1, "the rest": 2}, "shares_of_the_highest_filled_state_percent": {"O 2p": 97, "Ti 3d": 1, "the rest": 2}, "shares_of_the_lowest_empty_state_percent": {"Ti 3d": 58, "Nb 4d": 32, "O 2p": 6, "Ba 5d": 2, "the rest": 2}}, "structure": {"cell": {"a": 10.033, "b": 9.963, "c": 7.403, "beta": 111.67}, "sites": [["Ba", "4e", 0.2025, 0.0862, 0.5633], ["Ti", "2a", 0, 0, 0], ["Ti", "4e", 0.3767, 0.0142, 0.0896], ["Nb", "4e", 0.1026, 0.7455, 0.3481], ["Nb", "4e", 0.486, 0.7262, 0.9899], ["O", "4e", 0.0174, 0.5894, 0.7447], ["O", "4e", 0.0695, 0.1615, 0.1459], ["O", "4e", 0.0972, 0.6658, 0.1215], ["O", "4e", 0.1921, 0.5687, 0.5212], ["O", "4e", 0.2981, 0.676, 0.9589], ["O", "4e", 0.3229, 0.171, 0.9575], ["O", "4e", 0.4062, 0.0909, 0.34], ["O", "4e", 0.4181, 0.585, 0.3861], ["O", "4e", 0.492, 0.6601, 0.7511]], "relaxed_in": "r²SCAN", "starting_structure": "a calculated one from the Materials Project"}, "ground_state": {"method": "r²SCAN", "program": "our DFT code", "energy_above_hull_meV_per_atom": 0, "magnetic_order": "none"}, "notes_on_the_results": {"notes": ["The highest energy at which Ba 5p holds most of the states is −10.01 eV, and the next band begins 5.15 eV above that."]}, "run_times": {"this_property": ["Our DFT code, r²SCAN single point with density of states, 2 runs (54 atoms, 36 k-points, 288-point k-mesh for the density of states): 3.6 to 4.2 min each on 16 vCPUs (AMD EPYC).", "Of these, the runs added for the analysis of the shells (methods run: r²SCAN) used 57 vCPU-minutes.", "Of these, the runs added for the analysis of the band edges (methods run: r²SCAN) used 66 vCPU-minutes.", "A calculation may also rest on runs that weren't added for it."]}}